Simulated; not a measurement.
{"formula": "Sc6C2O", "space_group": "C2/m", "property": "Bader charges", "method": {"name": "r²SCAN, with Bader's analysis of the density", "program": "our DFT code", "known_error": "In our tests on over 100 crystals, our DFT code's and VASP's mean charges of an element differed by 0.01 e in the median, and by about 0.3 e at most, in perchlorates, where our DFT code's match a calculation with all the electrons."}, "notes": ["Sites are numbered by element in the order of the structure's list, and are given only where an element's atoms differ by 0.05 e or more.", "A Bader charge is not an oxidation state: in a salt it's usually smaller, and in an alloy it also counts how the atoms share the space.", "Our own script averages the atoms' charges, and gives any maximum of the density on a bond between two like atoms of a non-metal or metalloid to those atoms.", "Electrons between the atoms, as in an electride, count as an atom's unless the density has a maximum there."], "values": {"mean_charges_e": {"Sc": 1.16, "C": -2.39, "O": -1.58}, "charges_of_unlike_sites_e": {"Sc1": 1.35, "Sc2": 1.47, "Sc3": 0.66}, "mean_basin_volumes_Å3": {"Sc": 15.8, "C": 18.6, "O": 13.2}, "electrons_outside_the_atoms_per_formula_unit": 0.62}, "structure": {"cell": {"a": 14.289, "b": 3.294, "c": 6.611, "beta": 103.9}, "sites": [["Sc", "4i", 0.1622, 0, 0.0948], ["Sc", "4i", 0.1698, 0, 0.5695], ["Sc", "4i", 0.4956, 0, 0.7598], ["C", "4i", 0.3366, 0, 0.6734], ["O", "2a", 0, 0, 0]], "relaxed_in": "r²SCAN", "starting_structure": "a calculated one from the Alexandria database"}, "ground_state": {"method": "r²SCAN", "program": "our DFT code", "energy_above_hull_meV_per_atom": 29, "magnetic_order": "none"}, "notes_on_the_results": {"notes": ["The density has maxima away from the nuclei, whose 0.62 electrons per formula unit belong to no atom.", "The basins leave out 4% of the cell, where the density is under 0.001 electrons per bohr³ or belongs to no atom."]}, "run_times": {"this_property": ["Our DFT code, r²SCAN single point with Bader charges (9 atoms, 600 k-points): 11 s on 16 vCPUs (AMD EPYC)."]}}